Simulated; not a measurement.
{"formula": "Sc10Sn4N3", "space_group": "I4/mmm", "property": "relaxed structure and formation energy", "method": {"name": "r²SCAN", "program": "dft", "known_error": "On alloys and other crystals with few anions or none in our tests, it missed measured formation enthalpies by 0.05 eV per atom and volumes by 1.5% on average. Its competing phases and elements may have used any of our builds. Put on one zero, their energies agreed within 0.13 meV per atom in nine of ten, but about one magnetic run in fifty ended in another state."}, "notes": ["A learned potential took the relaxation's first steps, and DFT finished it. No distortion of lower symmetry was looked for, except any that an order of spins or orbitals brings, so the crystal may be unstable against one.", "The values with spin–orbit coupling rest on a further run, with no atom moved. All the others leave it out.", "The hull is built from a list of measured and predicted phases of these elements, in the same method. Most of those were relaxed by a learned potential and then loosely by DFT, which in a few left the potential's cell as it was.", "In our tests the cohesive energies of 22 transition metals missed by 0.4 eV per atom on average, and a compound carries its elements' errors in proportion.", "The states at the Fermi level are averaged over about 0.1 eV.", "A label such as Sc1 counts that element's sites, in the structure's order.", "The formation energy is relative to hcp Sc (ferromagnetic in r²SCAN, unlike the real metal; the moments lower that metal by about 40 meV per Sc atom), grey Sn and N₂ molecules.", "Our list of phases has no other structure of this formula, so none was compared."], "values": {"formation_energy_eV_per_atom": -1.235, "energy_above_hull_meV_per_atom": 12, "cohesive_energy_eV_per_atom": 5.22, "band_gap_eV": 0.0, "states_at_fermi_level_per_eV_per_atom": 0.59, "unenhanced_sommerfeld_coefficient_mJ_per_K2_per_mol_of_atoms": 1.4, "density_g_per_cm3": 5.03, "volume_Å3_per_atom": 18.78, "magnetic_order": "none", "formation_energy_with_spin_orbit_eV_per_atom": -1.236, "band_gap_with_spin_orbit_eV": 0.0, "states_at_fermi_level_with_spin_orbit_per_eV_per_atom": 0.6, "dimensions_of_bonding": 3, "is_polar": false, "nearest_neighbours_Å": {"Sc–N": 2.21, "Sc–Sn": 3.02}, "neighbours": {"Sc1, Sc2 and Sc4": "2 N at 2.21 to 2.25 Å (179 to 180° apart), 8 Sc at 3.12 to 3.17 Å and 4 Sn at 3.08 to 3.14 Å", "Sc3": "1 N at 2.25 Å, 5 Sn (1 at 3.02 and 4 at 3.13 Å) and 4 Sc at 3.17 Å", "Sn1": "9 Sc (1 at 3.02, 4 at 3.08 and 4 at 3.13 Å)", "Sn2": "12 Sc (4 at 3.12 and 8 at 3.14 Å) [cuboctahedron]", "N1 and N2": "6 Sc at 2.21 to 2.25 Å [NSc₆ octahedron]"}, "lowest_mixture_of_other_formulas": [{"formula": "Sc5Sn3", "space_group": "P6_3/mcm", "share_of_atoms": 0.471, "formation_energy_eV_per_atom": -0.753, "structure_is_from": "the Materials Project"}, {"formula": "Sc3SnN", "space_group": "Pm-3m", "share_of_atoms": 0.294, "formation_energy_eV_per_atom": -1.293, "structure_is_from": "OQMD"}, {"formula": "ScN", "space_group": "Fm-3m", "share_of_atoms": 0.235, "formation_energy_eV_per_atom": -2.18, "structure_is_from": "the Materials Project"}], "energy_above_that_mixture_meV_per_atom": 12}, "structure": {"cell": {"a": 4.419, "c": 32.688}, "sites": [["Sc", "4c", 0, 0.5, 0], ["Sc", "4e", 0, 0, 0.068], ["Sc", "4e", 0, 0, 0.2057], ["Sc", "8g", 0, 0.5, 0.1362], ["Sn", "4e", 0, 0, 0.2981], ["Sn", "4e", 0, 0, 0.4319], ["N", "2a", 0, 0, 0], ["N", "4e", 0, 0, 0.1368]], "relaxed_in": "r²SCAN", "before_relaxation": {"source": "a guess, made by putting other elements into a known structure and scaling its cell", "space_group": "I4/mmm", "cell": {"a": 4.458, "c": 32.979}, "sites": [["Sc", "4c", 0, 0.5, 0], ["Sc", "4e", 0, 0, 0.0679], ["Sc", "4e", 0, 0, 0.2041], ["Sc", "8g", 0, 0.5, 0.136], ["Sn", "4e", 0, 0, 0.2967], ["Sn", "4e", 0, 0, 0.4319], ["N", "2a", 0, 0, 0], ["N", "4e", 0, 0, 0.1365]]}}, "notes_on_the_results": {"notes": ["No lower state came from starting with parallel or opposed spins. The relaxation ended with a net 0.25 μB in its cell of 17 atoms, which counts as only a trace, so the final run had no spin."]}, "run_times": {"relaxation_and_ground_state": ["The learned potential PET-MAD, first guess at the structure, which DFT may not use (17 atoms): 14 s on 4 vCPUs (AMD EPYC).", "r²SCAN single point, 12 runs (17 atoms): from 15 s (128 k-points, light settings) to 95 s (128 k-points, spin-polarised, light settings) on 4 vCPUs (Intel Xeon), summing to 8.5 min.", "r²SCAN single point, 2 runs (spin-polarised, light settings): 34 s (17 atoms, 128 k-points) and 73 s (34 atoms, 64 k-points) on 16 vCPUs (Intel Xeon).", "r²SCAN relaxation, 2 runs (17 atoms, 144 k-points, spin-polarised, 6 steps): 45 to 58 s each on 16 vCPUs (Intel Xeon).", "r²SCAN single point with band energies (17 atoms, 243 k-points, bands at 91 k-points): 36 s on 16 vCPUs (Intel Xeon).", "r²SCAN single point with density of states (17 atoms, 81 k-points, 648-point k-mesh for the density of states): 28 s on 16 vCPUs (Intel Xeon).", "r²SCAN+SOC single point with density of states (17 atoms, 81 k-points, 648-point k-mesh for the density of states): 71 s on 16 vCPUs (Intel Xeon).", "Together these used 2.1 vCPU-hours."]}}